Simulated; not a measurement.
{"formula": "La3Cu3Au", "space_group": "Imm2", "property": "magnetic moments under pressure", "method": {"name": "r²SCAN, from cells of slightly less and more volume with the shape and atoms relaxed, at 0 K", "program": "dft", "known_error": "In our tests of r²SCAN on three strongly magnetic metals, the net moment's fall with pressure was within 12% of the measured one in two of them, but three times too small in YFe₂, and in 29 crystals whose d ln m/d ln V was 1 or more, another meta-GGA found no magnetic order in half, and typically differed by a factor of two in the rest."}, "notes": ["The values leave out spin–orbit coupling."], "caution": "Some of these results are doubtful; see the notes after them.", "values": {"log_moment_slope_with_log_volume": null, "hydrostatic_bulk_modulus_GPa": 55.4}, "structure": {"cell": {"a": 3.914, "b": 4.326, "c": 19.998}, "sites": [["La", "2a", 0, 0, 0], ["La", "2a", 0, 0, 0.3695], ["La", "2b", 0, 0.5, 0.1804], ["Cu", "2a", 0, 0, 0.551], ["Cu", "2a", 0, 0, 0.8243], ["Cu", "2b", 0, 0.5, 0.6146], ["Au", "2b", 0, 0.5, 0.7461]], "relaxed_in": "r²SCAN", "starting_structure": "a calculated one from the Alexandria database"}, "ground_state": {"method": "r²SCAN", "program": "dft", "energy_above_hull_meV_per_atom": 51, "magnetic_order": "ferromagnetic", "kind_of_order_is_decided_in_this_method": false}, "notes_on_the_results": {"notes": ["With 2% less and more volume (steps of 0.02 in ln V), and the shape and atoms relaxed, in the same magnetic order, the pressure changes by +1.15 and −1.07 GPa, which is a bulk modulus of 55.4 GPa. Each 1% of volume changes a by 0.48%, b by 0.18% and c by 0.34%.", "The integral of the spin density's size, which is 0.12 μB per atom, changes by +0.28% when squeezed and by −1.04% when stretched. Those make no single slope, as where the spin state changes. The squeezed side alone gives a d ln m/d ln V of −0.14 and the stretched side −0.52, and neither counts as a result.", "The remaining notes are on the crystal's structure and ground state.", "The magnetic order is undecided, since a rougher run with opposed spins, which are slight within the atomic spheres, ended near or below parallel spins and wasn't followed up. DFT often gives a metal weak moments that the real one lacks, so this one's may not be real."]}, "run_times": {"this_property": ["r²SCAN relaxation in a fixed cell, 8 runs (7 atoms, 560 k-points, spin-polarised): from 26 s (1 step) to 2.6 min (4 steps) on 16 vCPUs, summing to 12 min."]}}